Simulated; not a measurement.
{"formula": "LaNiIn4", "space_group": "Cmcm", "property": "optical response and colour of a metal", "method": {"name": "r²SCAN", "program": "dft", "known_error": "In our tests on 21 metals, its reflectance near 633 nm missed the measured one by 4 percentage points in the median, but by 19 to 28 in copper, TiN and AuAl₂, and in an earlier test by 38 in VN."}, "notes": ["The spectrum is that of independent particles, without local fields or spin–orbit coupling. The free electrons' damping isn't calculated, but taken as 0.1 eV. The transitions between bands are smeared by 0.1 eV, and their lifetimes, which would smooth peaks and dips, are left out.", "A reflectance is a flat surface's at normal incidence, and the colour is that of its mirror reflection in daylight. They and ε are means over polarisations. The film is free-standing and has that mean ε, and the sunlight is AM1.5G. The sphere is far smaller than the wavelength, and a value for a range is a mean over photon energy.", "r²SCAN misplaces the f levels of La, so the transitions from or to them are unreliable.", "The lowest plasmon is taken as the first energy at which ε₁ rises through zero with an ε₂ under 2, or under 5 if that zero is sharp. The strongest peak of energy loss can lie far higher. Over 8 eV ε₁ often grazes zero, so the plasmon can be many eV wide, and another zero could have counted. Its energy hasn't been tested against measurement."], "structure": {"cell": {"a": 4.497, "b": 16.949, "c": 7.24}, "sites": [["La", "4c", 0, 0.3831, 0.25], ["Ni", "4c", 0, 0.7263, 0.25], ["In", "4a", 0, 0, 0], ["In", "4c", 0, 0.5768, 0.25], ["In", "8f", 0, 0.1899, 0.0495]], "relaxed_in": "r²SCAN", "starting_structure": "a measured one from the Crystallography Open Database"}, "values": {"unscreened_plasma_energy_of_free_electrons_eV": 4.1, "least_unscreened_plasma_energy_over_polarisations_eV": 3.21, "polarisation_of_plasmon_and_onset": "along a", "lowest_plasmon_eV": 12.08, "interband_onset_eV": null, "reflectance_percent": {"450 nm": 58, "550 nm": 59, "633 nm": 62, "650 nm": 62}, "permittivity_at_633_nm": {"ε1": -7.0, "ε2": 23}, "interband_ε2": {"0.5 eV": 81, "0.75 eV": 51, "1 eV": 41, "1.25 eV": 35, "1.5 eV": 32, "2 eV": 22, "3 eV": 14, "5 eV": 7.4}, "plasmonic_quality_−ε1/ε2_at_633_nm": 0.3, "colour_CIELAB": {"L*": 81, "a*": 2, "b*": 1, "C*": 2}, "sunlight_absorbed_by_an_opaque_piece_percent": 36, "daylight_through_a_10_nm_film_percent": 21, "width_of_hyperbolic_range_eV": 0.0, "absorption_of_a_small_sphere_in_water_um2_per_um3": {"400 to 700 nm": 14, "700 to 1350 nm": 4.3}, "mean_interband_ε2_from_800_to_2500_nm": 45}, "ground_state": {"method": "r²SCAN", "program": "dft", "energy_above_hull_meV_per_atom": 0, "magnetic_order": "none"}, "notes_on_the_results": {"notes": ["The free electrons' plasma energy is 4.10 eV (4.7 along a, 3.2 along b and 4.2 along c). The plasmon is given for light polarised along a, where the crystal conducts best. With the transitions between bands, the lowest plasmon lies at 12.08 eV, where that polarisation's ε₁ rises through zero and ε₂, with the free electrons' part, is 0.31.", "For light polarised along a, the ε₂ of the transitions between bands is already over 1 at 0.3 eV, the lowest energy that is looked at, so no onset is given. A clear window, in which it stays under 1 just above the plasmon, is looked for only where the plasmon lies under 5 eV.", "At 633 nm, by axis, ε is −0.93 + 21i along a, −13 + 27i along b and −7.1 + 21i along c. Depending on the polarisation, it reflects 55% along a, 68% along b and 62% along c, a contrast of 13 points.", "The absorption of a small sphere of it in water has no strong, clear peak between 0.5 and 5 eV, but rises to 72 μm² per μm³ by 5 eV. The sphere's plasmon needs ε₁ near −3.5 and a small ε₂.", "From 0.76 eV to 1.19 eV, ε₁ is negative for one polarisation and positive for another. But to count as hyperbolic it has to be larger in size than ε₂ in both, and no such range is 0.05 eV wide. Within that stretch it comes nearest at 0.86 eV, where ε is −34 + 43i along a, 1.4 + 57i along b and −11 + 42i along c."]}, "run_times": {"this_property": ["r²SCAN single point with independent-particle optics (12 atoms, 240 k-points, 112 empty bands): 74 min on 4 vCPUs (AMD EPYC)."]}}